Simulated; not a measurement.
{"formula": "TlSc2IO8", "space_group": "Cmmm", "property": "electric field gradients and quadrupole couplings", "method": {"name": "r²SCAN", "program": "dft", "known_error": "In our tests on 74 crystals, 83 quadrupole couplings of various elements lay typically 10% from the measured ones, and within 25% four times in five, though small ones can be far off."}, "notes": ["The gradients are for atoms at rest. Vzz is the tensor's principal value of largest size. A coupling is the size of eQVzz/h, for the isotope's tabulated quadrupole moment Q (Stone, IAEA, INDC(NDS)-0833, 2021). A site's number counts its element's sites in the structure's order.", "Spin–orbit coupling is left out, which can move the gradients at and beside Tl and I. In our tests it moved some heavy elements' by next to nothing, and Bi's in Bi₂Se₃ by over half.", "We haven't compared a gradient at Tl with measurement, so the known error doesn't cover it.", "The remaining notes are on the crystal's structure and ground state.", "The gap in r²SCAN is typically 20 to 30% too narrow, by our tests."], "caution": "Some of these results are doubtful; see the notes after them.", "structure": {"cell": {"a": 6.596, "b": 6.78, "c": 6.654}, "sites": [["Tl", "2a", 0, 0, 0], ["Sc", "4l", 0, 0.5, 0.2486], ["I", "2d", 0, 0, 0.5], ["O", "4g", 0.3137, 0, 0], ["O", "4h", 0.2849, 0, 0.5], ["O", "8n", 0, 0.1916, 0.2958]], "relaxed_in": "r²SCAN", "starting_structure": "a calculated one from the Alexandria database"}, "values": {"sites": {"Tl": {"Vzz_1e21_V_per_m2": -46.4, "asymmetry": 0.86}, "Sc": {"Vzz_1e21_V_per_m2": -2.62, "asymmetry": 0.38, "isotope": "45Sc", "quadrupole_coupling_size_MHz": 14.0, "highest_NQR_line_MHz": 2.95}, "I": {"Vzz_1e21_V_per_m2": 1.97, "asymmetry": 0.57, "Vzz_axis": "along c", "isotope": "127I", "quadrupole_coupling_size_MHz": 32.8, "highest_NQR_line_MHz": 9.31}, "O1": {"Vzz_1e21_V_per_m2": 8.96, "asymmetry": 0.09, "isotope": "17O", "quadrupole_coupling_size_MHz": 5.55, "highest_NQR_line_MHz": 1.66}, "O2": {"Vzz_1e21_V_per_m2": 15.1, "asymmetry": 0.36, "isotope": "17O", "quadrupole_coupling_size_MHz": 9.33, "highest_NQR_line_MHz": 2.73}, "O3": {"Vzz_1e21_V_per_m2": 14.6, "asymmetry": 0.41, "isotope": "17O", "quadrupole_coupling_size_MHz": 9.05, "highest_NQR_line_MHz": 2.63}}}, "ground_state": {"method": "r²SCAN", "program": "dft", "energy_above_hull_meV_per_atom": 0, "magnetic_order": "none"}, "notes_on_the_results": {"notes": ["By Löwdin's projections, I's p orbital along the axis of Vzz holds 0.81 electrons, and the two across it 0.82 each on average. These counts move charge from anions to cations, so they compare only between sites with like neighbours, and to about 0.03 electron. In our tests an imbalance of under 0.2 electron followed the gradient poorly.", "Where the asymmetry is near 1, Vzz's sign and axis say little."]}, "run_times": {"this_property": ["r²SCAN single point with electric field gradients (12 atoms, 256 k-points): 24 s on 4 vCPUs (Intel Xeon).", "r²SCAN single point (12 atoms, 256 k-points): 20 s on 4 vCPUs (Intel Xeon).", "Together these used 2.9 vCPU-minutes."]}}